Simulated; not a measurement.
{"formula": "Pd8Bi", "space_group": "I4/mmm", "property": "Bader charges", "method": {"name": "r²SCAN, with Bader's analysis of the density", "program": "our DFT code", "known_error": "In our tests on over 100 crystals, our DFT code's and VASP's mean charges of an element differed by 0.01 e in the median, and by about 0.3 e at most, in perchlorates, where our DFT code's match a calculation with all the electrons."}, "notes": ["A Bader charge is not an oxidation state: in a salt it's usually smaller, and in an alloy it also counts how the atoms share the space.", "Our own script averages the atoms' charges, and gives any maximum of the density on a bond between two like atoms of a non-metal or metalloid to those atoms.", "Electrons between the atoms, as in an electride, count as an atom's unless the density has a maximum there.", "The values leave out spin–orbit coupling."], "values": {"mean_charges_e": {"Pd": -0.09, "Bi": 0.75}, "mean_basin_volumes_Å3": {"Pd": 15.6, "Bi": 17.7}}, "structure": {"cell": {"a": 8.394, "c": 4.048}, "sites": [["Pd", "8h", 0.33, 0.33, 0], ["Pd", "8i", 0.3369, 0, 0], ["Bi", "2a", 0, 0, 0]], "relaxed_in": "r²SCAN", "starting_structure": "a calculated one from the Alexandria database"}, "ground_state": {"method": "r²SCAN", "program": "our DFT code", "energy_above_hull_meV_per_atom": 4, "magnetic_order": "none"}, "run_times": {"this_property": ["Our DFT code, r²SCAN single point with Bader charges (9 atoms, 648 k-points): 29 s on 4 vCPUs (AMD EPYC)."]}}